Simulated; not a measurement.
{"material": "amorphous Y₀.₉Ba₀.₁O₀.₈₈N₀.₃₈ on 4H-SiC", "family": "amorphous insulators on GaN and silicon carbide", "design": {"channel": "4H-SiC", "host": "Y", "guest": "Ba", "share": 0.1, "nitrogen": 0.3}, "what": "one periodic stack of amorphous Y₀.₉Ba₀.₁O₀.₈₈N₀.₃₈ and 4H-SiC(0001), with two interfaces", "formula": "Ba4Y36C120H24N18O43Si120", "method": "Quenched from the melt with the learned potential PET-MAD, and partly relaxed in r²SCAN with the channel's inner planes held. The barriers use this stack's line-up, HSE06 edges for the channel, and dielectric-dependent PBE0 edges for the vibrating glass. The channel is two mirrored halves, whose backs are capped with hydrogen and face each other across a gap.", "check_against_measurements": {"summary": "Barriers for holes were compared with 18 photoemission values from three groups, mostly of simple oxides on GaN. A change of insulator within one group's values was 0.63 eV off, against 1.03 eV for predicting no change, but among the metal oxides alone it was hardly better than predicting no change. Barriers for electrons failed the same check (1.6 eV off, no better than no change), and oxynitrides, the interface's own dipole and the other properties are unchecked.", "properties": {"barrier for holes": {"bar": "missed, with an error in a change of 0.63 eV, where 0.5 was allowed and predicting no change gives 1.03", "least_change_taken_as_resolved": "0.65 eV"}}, "failed": {"barrier for electrons": "an error in a change of 1.63 eV, against a bar of 0.50 and 1.60 for predicting no change"}}, "known_limit": "Against 12 measured cases on GaN and SiC, ten of this method's conduction edges were within about 0.8 eV, as often high as low. MgO's was about 3 eV too low, and that of an oxide of Al and Ti 1.5 eV too high. So a change in the barrier for electrons between insulators was no better than predicting none.", "caveats": ["By our own rule, a cell is partly crystallised if its cations' strongest Bragg peak is over half a perfect crystal's. Glassy ones have 0.15 to 0.4 of it, and some lie between.", "The hybrid's gaps of these glasses can miss those of real films by about 2 eV either way. Silica's is 9.9 eV against a measured 8.9 (Afanas'ev and Stesmans, 2000), and MgO's barriers on GaN are 2.3 eV for holes and 0.1 for electrons, against a measured 1.2 and 2.8 (Supardan and colleagues, 2019)."], "quench_ps": 13.8, "partly_crystallised": false, "strongest_bragg_peak_of_the_cations": 0.438, "barriers_ev": {"electrons": -0.335, "holes": 0.482}, "r2scan_gap_at_one_k_point_ev": 1.159, "largest_force_left_ev_angstrom": 0.046, "structure_from_learned_potential": {"lattice_angstrom": [[9.228, 5.328, 0.0], [-9.228, 5.328, 0.0], [0.0, 0.0, 48.325]], "sites_fractional": [["Si", 0.0052, 0.501, 0.5678], ["Si", 0.17, 0.8409, 0.5696], ["Si", 0.9829, 0.9917, 0.5705], ["Si", 0.1721, 0.3304, 0.5673], ["Si", 0.3276, 0.6675, 0.5681], ["Si", 0.331, 0.163, 0.5693], ["Si", 0.4955, 0.501, 0.5658], ["Si", 0.6609, 0.8346, 0.5693], ["Si", 0.5061, 0.004, 0.5681], ["Si", 0.6645, 0.3435, 0.5665], ["Si", 0.839, 0.6685, 0.5565], ["Si", 0.8378, 0.1792, 0.5704], ["C", 0.1648, 0.6712, 0.5547], ["C", 0.3371, 0.0023, 0.5552], ["C", 0.1614, 0.158, 0.5557], ["C", 0.3319, 0.5029, 0.5537], ["C", 0.4967, 0.8327, 0.5546], ["C", 0.4935, 0.3327, 0.554], ["C", 0.6688, 0.668, 0.5542], ["C", 0.8268, 0.0036, 0.5554], ["C", 0.6693, 0.1753, 0.5552], ["C", 0.8378, 0.4998, 0.5529], ["C", 0.0033, 0.8386, 0.5539], ["C", 0.0059, 0.3361, 0.5547], ["Si", 0.1668, 0.6677, 0.5156], ["Si", 0.3342, 0.0004, 0.5158], ["Si", 0.1651, 0.1644, 0.5161], ["Si", 0.3323, 0.5003, 0.515], ["Si", 0.4994, 0.8337, 0.5156], ["Si", 0.4975, 0.3318, 0.5151], ["Si", 0.6663, 0.6675, 0.5142], ["Si", 0.8322, 0.0017, 0.5162], ["Si", 0.6671, 0.1677, 0.5158], ["Si", 0.8345, 0.4987, 0.5138], ["Si", 0.0022, 0.836, 0.5144], ["Si", 0.0011, 0.3333, 0.5156], ["C", 0.1667, 0.5, 0.5021], ["C", 0.3333, 0.8333, 0.5021], ["C", 0.1667, 1.0, 0.5021], ["C", 0.3333, 0.3333, 0.5021], ["C", 0.5, 0.6667, 0.5021], ["C", 0.5, 0.1667, 0.5021], ["C", 0.6667, 0.5, 0.5021], ["C", 0.8333, 0.8333, 0.5021], ["C", 0.6667, 1.0, 0.5021], ["C", 0.8333, 0.3333, 0.5021], ["C", 0.0, 0.6667, 0.5021], ["C", 0.0, 0.1667, 0.5021], ["Si", 0.1667, 0.5, 0.4629], ["Si", 0.3333, 0.8333, 0.4629], ["Si", 0.1667, 1.0, 0.4629], ["Si", 0.3333, 0.3333, 0.4629], ["Si", 0.5, 0.6667, 0.4629], ["Si", 0.5, 0.1667, 0.4629], ["Si", 0.6667, 0.5, 0.4629], ["Si", 0.8333, 0.8333, 0.4629], ["Si", 0.6667, 1.0, 0.4629], ["Si", 0.8333, 0.3333, 0.4629], ["Si", 0.0, 0.6667, 0.4629], ["Si", 0.0, 0.1667, 0.4629], ["C", 0.1667, 0.6667, 0.4498], ["C", 0.3333, 0.0, 0.4498], ["C", 0.1667, 0.1667, 0.4498], ["C", 0.3333, 0.5, 0.4498], ["C", 0.5, 0.8333, 0.4498], ["C", 0.5, 0.3333, 0.4498], ["C", 0.6667, 0.6667, 0.4498], ["C", 0.8333, 0.0, 0.4498], ["C", 0.6667, 0.1667, 0.4498], ["C", 0.8333, 0.5, 0.4498], ["C", 0.0, 0.8333, 0.4498], ["C", 0.0, 0.3333, 0.4498], ["Si", 0.1667, 0.6667, 0.4108], ["Si", 0.3333, 0.0, 0.4108], ["Si", 0.1667, 0.1667, 0.4108], ["Si", 0.3333, 0.5, 0.4108], ["Si", 0.5, 0.8333, 0.4108], ["Si", 0.5, 0.3333, 0.4108], ["Si", 0.6667, 0.6667, 0.4108], ["Si", 0.8333, 0.0, 0.4108], ["Si", 0.6667, 0.1667, 0.4108], ["Si", 0.8333, 0.5, 0.4108], ["Si", 0.0, 0.8333, 0.4108], ["Si", 0.0, 0.3333, 0.4108], ["C", 1.0, 0.5, 0.3979], ["C", 0.1667, 0.8333, 0.3979], ["C", 0.0, 0.0, 0.3979], ["C", 0.1667, 0.3333, 0.3979], ["C", 0.3333, 0.6667, 0.3979], ["C", 0.3333, 0.1667, 0.3979], ["C", 0.5, 0.5, 0.3979], ["C", 0.6667, 0.8333, 0.3979], ["C", 0.5, 1.0, 0.3979], ["C", 0.6667, 0.3333, 0.3979], ["C", 0.8333, 0.6667, 0.3979], ["C", 0.8333, 0.1667, 0.3979], ["Si", 1.0, 0.5, 0.3587], ["Si", 0.1667, 0.8333, 0.3587], ["Si", 0.0, 0.0, 0.3587], ["Si", 0.1667, 0.3333, 0.3587], ["Si", 0.3333, 0.6667, 0.3587], ["Si", 0.3333, 0.1667, 0.3587], ["Si", 0.5, 0.5, 0.3587], ["Si", 0.6667, 0.8333, 0.3587], ["Si", 0.5, 1.0, 0.3587], ["Si", 0.6667, 0.3333, 0.3587], ["Si", 0.8333, 0.6667, 0.3587], ["Si", 0.8333, 0.1667, 0.3587], ["C", 0.1667, 0.6667, 0.3456], ["C", 0.3333, 0.0, 0.3456], ["C", 0.1667, 0.1667, 0.3456], ["C", 0.3333, 0.5, 0.3456], ["C", 0.5, 0.8333, 0.3456], ["C", 0.5, 0.3333, 0.3456], ["C", 0.6667, 0.6667, 0.3456], ["C", 0.8333, 0.0, 0.3456], ["C", 0.6667, 0.1667, 0.3456], ["C", 0.8333, 0.5, 0.3456], ["C", 0.0, 0.8333, 0.3456], ["C", 0.0, 0.3333, 0.3456], ["H", 0.1667, 0.6667, 0.3235], ["H", 0.3333, 0.0, 0.3235], ["H", 0.1667, 0.1667, 0.3235], ["H", 0.3333, 0.5, 0.3235], ["H", 0.5, 0.8333, 0.3235], ["H", 0.5, 0.3333, 0.3235], ["H", 0.6667, 0.6667, 0.3235], ["H", 0.8333, 0.0, 0.3235], ["H", 0.6667, 0.1667, 0.3235], ["H", 0.8333, 0.5, 0.3235], ["H", 0.0, 0.8333, 0.3235], ["H", 0.0, 0.3333, 0.3235], ["Si", 0.002, 0.5021, 0.0001], ["Si", 0.1599, 0.8292, 0.9959], ["Si", 0.9983, 0.0062, 0.9993], ["Si", 0.1669, 0.3333, 0.9994], ["Si", 0.3393, 0.6733, 0.9949], ["Si", 0.3353, 0.167, 0.0005], ["Si", 0.5199, 0.5007, 0.0017], ["Si", 0.6793, 0.8359, 0.9978], ["Si", 0.5016, 0.0035, 0.0057], ["Si", 0.6651, 0.3562, 0.0017], ["Si", 0.8091, 0.645, 0.0021], ["Si", 0.8254, 0.1723, 0.9949], ["C", 0.171, 0.6695, 0.0112], ["C", 0.3289, 0.9958, 0.0121], ["C", 0.1681, 0.1668, 0.013], ["C", 0.3409, 0.5037, 0.0098], ["C", 0.5066, 0.8368, 0.0108], ["C", 0.4939, 0.3291, 0.0158], ["C", 0.6652, 0.6724, 0.016], ["C", 0.8333, 0.0085, 0.0118], ["C", 0.6648, 0.1776, 0.0116], ["C", 0.8396, 0.5007, 0.0155], ["C", 0.9901, 0.8279, 0.0099], ["C", 0.9986, 0.3329, 0.0118], ["Si", 0.1678, 0.6673, 0.0509], ["Si", 0.3319, 0.9986, 0.0522], ["Si", 0.1666, 0.1671, 0.0519], ["Si", 0.3349, 0.5011, 0.0508], ["Si", 0.501, 0.8329, 0.0516], ["Si", 0.4987, 0.3326, 0.0536], ["Si", 0.6666, 0.6682, 0.0535], ["Si", 0.8336, 0.0021, 0.0511], ["Si", 0.6674, 0.1694, 0.052], ["Si", 0.8348, 0.5001, 0.0534], ["Si", 0.9974, 0.8314, 0.0509], ["Si", 0.9993, 0.3324, 0.0512], ["C", 0.1667, 0.5, 0.065], ["C", 0.3333, 0.8333, 0.065], ["C", 0.1667, 1.0, 0.065], ["C", 0.3333, 0.3333, 0.065], ["C", 0.5, 0.6667, 0.065], ["C", 0.5, 0.1667, 0.065], ["C", 0.6667, 0.5, 0.065], ["C", 0.8333, 0.8333, 0.065], ["C", 0.6667, 1.0, 0.065], ["C", 0.8333, 0.3333, 0.065], ["C", 0.0, 0.6667, 0.065], ["C", 0.0, 0.1667, 0.065], ["Si", 0.1667, 0.5, 0.1042], ["Si", 0.3333, 0.8333, 0.1042], ["Si", 0.1667, 1.0, 0.1042], ["Si", 0.3333, 0.3333, 0.1042], ["Si", 0.5, 0.6667, 0.1042], ["Si", 0.5, 0.1667, 0.1042], ["Si", 0.6667, 0.5, 0.1042], ["Si", 0.8333, 0.8333, 0.1042], ["Si", 0.6667, 1.0, 0.1042], ["Si", 0.8333, 0.3333, 0.1042], ["Si", 0.0, 0.6667, 0.1042], ["Si", 0.0, 0.1667, 0.1042], ["C", 0.1667, 0.6667, 0.1173], ["C", 0.3333, 0.0, 0.1173], ["C", 0.1667, 0.1667, 0.1173], ["C", 0.3333, 0.5, 0.1173], ["C", 0.5, 0.8333, 0.1173], ["C", 0.5, 0.3333, 0.1173], ["C", 0.6667, 0.6667, 0.1173], ["C", 0.8333, 0.0, 0.1173], ["C", 0.6667, 0.1667, 0.1173], ["C", 0.8333, 0.5, 0.1173], ["C", 0.0, 0.8333, 0.1173], ["C", 0.0, 0.3333, 0.1173], ["Si", 0.1667, 0.6667, 0.1563], ["Si", 0.3333, 0.0, 0.1563], ["Si", 0.1667, 0.1667, 0.1563], ["Si", 0.3333, 0.5, 0.1563], ["Si", 0.5, 0.8333, 0.1563], ["Si", 0.5, 0.3333, 0.1563], ["Si", 0.6667, 0.6667, 0.1563], ["Si", 0.8333, 0.0, 0.1563], ["Si", 0.6667, 0.1667, 0.1563], ["Si", 0.8333, 0.5, 0.1563], ["Si", 0.0, 0.8333, 0.1563], ["Si", 0.0, 0.3333, 0.1563], ["C", 1.0, 0.5, 0.1692], ["C", 0.1667, 0.8333, 0.1692], ["C", 0.0, 0.0, 0.1692], ["C", 0.1667, 0.3333, 0.1692], ["C", 0.3333, 0.6667, 0.1692], ["C", 0.3333, 0.1667, 0.1692], ["C", 0.5, 0.5, 0.1692], ["C", 0.6667, 0.8333, 0.1692], ["C", 0.5, 1.0, 0.1692], ["C", 0.6667, 0.3333, 0.1692], ["C", 0.8333, 0.6667, 0.1692], ["C", 0.8333, 0.1667, 0.1692], ["Si", 1.0, 0.5, 0.2084], ["Si", 0.1667, 0.8333, 0.2084], ["Si", 0.0, 0.0, 0.2084], ["Si", 0.1667, 0.3333, 0.2084], ["Si", 0.3333, 0.6667, 0.2084], ["Si", 0.3333, 0.1667, 0.2084], ["Si", 0.5, 0.5, 0.2084], ["Si", 0.6667, 0.8333, 0.2084], ["Si", 0.5, 1.0, 0.2084], ["Si", 0.6667, 0.3333, 0.2084], ["Si", 0.8333, 0.6667, 0.2084], ["Si", 0.8333, 0.1667, 0.2084], ["C", 0.1667, 0.6667, 0.2215], ["C", 0.3333, 0.0, 0.2215], ["C", 0.1667, 0.1667, 0.2215], ["C", 0.3333, 0.5, 0.2215], ["C", 0.5, 0.8333, 0.2215], ["C", 0.5, 0.3333, 0.2215], ["C", 0.6667, 0.6667, 0.2215], ["C", 0.8333, 0.0, 0.2215], ["C", 0.6667, 0.1667, 0.2215], ["C", 0.8333, 0.5, 0.2215], ["C", 0.0, 0.8333, 0.2215], ["C", 0.0, 0.3333, 0.2215], ["H", 0.1667, 0.6667, 0.2436], ["H", 0.3333, 0.0, 0.2436], ["H", 0.1667, 0.1667, 0.2436], ["H", 0.3333, 0.5, 0.2436], ["H", 0.5, 0.8333, 0.2436], ["H", 0.5, 0.3333, 0.2436], ["H", 0.6667, 0.6667, 0.2436], ["H", 0.8333, 0.0, 0.2436], ["H", 0.6667, 0.1667, 0.2436], ["H", 0.8333, 0.5, 0.2436], ["H", 0.0, 0.8333, 0.2436], ["H", 0.0, 0.3333, 0.2436], ["Y", 0.2028, 0.919, 0.7014], ["N", 0.1688, 0.8609, 0.6045], ["O", 0.875, 0.6427, 0.7638], ["Y", 0.88, 0.2616, 0.6978], ["O", 0.7817, 0.0394, 0.7115], ["O", 0.0879, 0.6727, 0.7087], ["Y", 0.0838, 0.8605, 0.8093], ["Y", 0.7472, 0.6628, 0.6147], ["O", 0.1066, 0.6666, 0.8075], ["Y", 0.7805, 0.3483, 0.6311], ["O", 0.3248, 0.4291, 0.9182], ["O", 0.2743, 0.5726, 0.8584], ["O", 0.1615, 0.3277, 0.9657], ["O", 0.3568, 0.1764, 0.9672], ["O", 0.1151, 0.375, 0.7162], ["O", 0.9836, 0.4351, 0.6636], ["O", 0.5724, 0.5617, 0.8576], ["O", 0.2519, 0.4152, 0.7948], ["O", 0.0245, 0.8444, 0.6672], ["O", 0.3049, 0.6817, 0.767], ["Y", 0.8008, 0.0031, 0.9333], ["Y", 0.8791, 0.933, 0.6868], ["O", 0.6739, 0.3962, 0.5985], ["O", 0.8245, 0.6186, 0.9143], ["O", 0.5029, 0.5179, 0.5992], ["Y", 0.0907, 0.6579, 0.7568], ["Y", 0.4599, 0.6886, 0.6338], ["Y", 0.9478, 0.8689, 0.7487], ["O", 0.5515, 0.5568, 0.7726], ["Y", 0.7752, 0.7347, 0.8829], ["Y", 0.5575, 0.5997, 0.6915], ["Y", 0.35, 0.432, 0.8737], ["N", 0.9694, 0.9606, 0.9107], ["Y", 0.4512, 0.7919, 0.8717], ["Ba", 0.6877, 0.7439, 0.8114], ["N", 0.6403, 0.8075, 0.6039], ["Ba", 0.0465, 0.1954, 0.8143], ["N", 0.9657, 0.828, 0.8506], ["Ba", 0.4439, 0.3213, 0.8111], ["O", 0.9448, 0.9475, 0.7895], ["O", 0.5995, 0.5753, 0.6482], ["Y", 0.4392, 0.0379, 0.6379], ["O", 0.304, 0.6585, 0.6019], ["Y", 0.3336, 0.9246, 0.9333], ["N", 0.4508, 0.383, 0.7146], ["Y", 0.2902, 0.6324, 0.8113], ["Y", 0.2251, 0.5853, 0.6892], ["O", 0.497, 0.8089, 0.8274], ["N", 0.6162, 0.8096, 0.9035], ["O", 0.4375, 0.0307, 0.7165], ["N", 0.7931, 0.1757, 0.9603], ["Y", 0.2197, 0.2608, 0.6945], ["Y", 0.6604, 0.4677, 0.7482], ["Y", 0.8922, 0.6049, 0.6843], ["Y", 0.5311, 0.2427, 0.6942], ["O", 0.0731, 0.0307, 0.7137], ["O", 0.2836, 0.8111, 0.8944], ["Ba", 0.0374, 0.5989, 0.8715], ["Y", 0.8127, 0.3887, 0.9363], ["O", 0.9882, 0.5026, 0.9663], ["N", 0.2927, 0.4468, 0.6595], ["Y", 0.3568, 0.5225, 0.7504], ["O", 0.0046, 0.4973, 0.6017], ["O", 0.5268, 0.0093, 0.6017], ["N", 0.3514, 0.6858, 0.9595], ["Y", 0.0782, 0.3382, 0.633], ["O", 0.338, 0.1617, 0.6041], ["N", 0.1634, 0.8862, 0.7526], ["O", 0.0083, 0.0237, 0.9655], ["N", 0.4308, 0.6814, 0.7124], ["O", 0.9903, 0.1346, 0.6596], ["O", 0.3005, 0.0458, 0.8053], ["Y", 0.127, 0.6837, 0.6298], ["N", 0.9397, 0.9526, 0.6048], ["Y", 0.9355, 0.7964, 0.9454], ["O", 0.7891, 0.7113, 0.7097], ["Y", 0.1543, 0.4872, 0.9377], ["O", 0.7614, 0.3871, 0.7088], ["N", 0.7075, 0.8134, 0.9638], ["Y", 0.4227, 0.3601, 0.6321], ["O", 0.2018, 0.3269, 0.6005], ["O", 0.2132, 0.2207, 0.8547], ["O", 0.6663, 0.1192, 0.6632], ["Y", 0.5477, 0.9137, 0.695], ["Y", 0.3937, 0.027, 0.7657], ["O", 0.5652, 0.2872, 0.6499], ["Y", 0.7704, 0.007, 0.6282], ["N", 0.9727, 0.4126, 0.9089], ["Y", 0.1324, 0.0094, 0.8777], ["N", 0.1517, 0.8368, 0.9609], ["O", 0.6615, 0.8387, 0.6653], ["O", 0.8765, 0.5904, 0.6395], ["N", 0.3382, 0.8072, 0.6599], ["N", 0.8515, 0.208, 0.6054], ["Y", 0.1186, 0.0027, 0.6312], ["O", 0.3011, 0.0864, 0.9109], ["Y", 0.5203, 0.6505, 0.9386], ["Y", 0.204, 0.1771, 0.9387], ["O", 0.2993, 0.1204, 0.669], ["O", 0.5435, 0.26, 0.7687], ["N", 0.6676, 0.4994, 0.9769]]}, "structure_after_r2scan": {"lattice_angstrom": [[9.228, 5.328, 0.0], [-9.228, 5.328, 0.0], [0.0, 0.0, 48.325]], "sites_fractional": [["Si", 0.0042, 0.4967, 0.5673], ["Si", 0.1684, 0.8347, 0.5693], ["Si", 0.9894, 0.998, 0.5707], ["Si", 0.173, 0.3312, 0.5669], ["Si", 0.3285, 0.6649, 0.5678], ["Si", 0.3295, 0.1594, 0.5688], ["Si", 0.4942, 0.497, 0.5658], ["Si", 0.6623, 0.8299, 0.5693], ["Si", 0.5045, 0.0007, 0.5681], ["Si", 0.6634, 0.3397, 0.5665], ["Si", 0.8385, 0.6675, 0.5564], ["Si", 0.8365, 0.1737, 0.5706], ["C", 0.1646, 0.6673, 0.5545], ["C", 0.3353, 0.9984, 0.5551], ["C", 0.1633, 0.1594, 0.5551], ["C", 0.3331, 0.502, 0.5533], ["C", 0.4981, 0.8309, 0.5548], ["C", 0.4934, 0.3298, 0.5541], ["C", 0.6674, 0.6643, 0.554], ["C", 0.8278, 0.0003, 0.5557], ["C", 0.6687, 0.1724, 0.5555], ["C", 0.8367, 0.4985, 0.5531], ["C", 0.0026, 0.8377, 0.5547], ["C", 0.0042, 0.3322, 0.5545], ["Si", 0.167, 0.667, 0.5155], ["Si", 0.334, 0.9995, 0.5158], ["Si", 0.1654, 0.1648, 0.5159], ["Si", 0.3326, 0.5001, 0.5149], ["Si", 0.4998, 0.8334, 0.5157], ["Si", 0.4972, 0.331, 0.5151], ["Si", 0.666, 0.6668, 0.514], ["Si", 0.8323, 0.0012, 0.5163], ["Si", 0.6669, 0.1672, 0.5159], ["Si", 0.8343, 0.4986, 0.5137], ["Si", 0.0019, 0.8359, 0.5145], ["Si", 0.001, 0.3325, 0.5156], ["C", 0.1667, 0.5, 0.5021], ["C", 0.3333, 0.8333, 0.5021], ["C", 0.1667, 1.0, 0.5021], ["C", 0.3333, 0.3333, 0.5021], ["C", 0.5, 0.6667, 0.5021], ["C", 0.5, 0.1667, 0.5021], ["C", 0.6667, 0.5, 0.5021], ["C", 0.8333, 0.8333, 0.5021], ["C", 0.6667, 1.0, 0.5021], ["C", 0.8333, 0.3333, 0.5021], ["C", 0.0, 0.6667, 0.5021], ["C", 0.0, 0.1667, 0.5021], ["Si", 0.1667, 0.5, 0.4629], ["Si", 0.3333, 0.8333, 0.4629], ["Si", 0.1667, 1.0, 0.4629], ["Si", 0.3333, 0.3333, 0.4629], ["Si", 0.5, 0.6667, 0.4629], ["Si", 0.5, 0.1667, 0.4629], ["Si", 0.6667, 0.5, 0.4629], ["Si", 0.8333, 0.8333, 0.4629], ["Si", 0.6667, 1.0, 0.4629], ["Si", 0.8333, 0.3333, 0.4629], ["Si", 0.0, 0.6667, 0.4629], ["Si", 0.0, 0.1667, 0.4629], ["C", 0.1667, 0.6667, 0.4498], ["C", 0.3333, 0.0, 0.4498], ["C", 0.1667, 0.1667, 0.4498], ["C", 0.3333, 0.5, 0.4498], ["C", 0.5, 0.8333, 0.4498], ["C", 0.5, 0.3333, 0.4498], ["C", 0.6667, 0.6667, 0.4498], ["C", 0.8333, 0.0, 0.4498], ["C", 0.6667, 0.1667, 0.4498], ["C", 0.8333, 0.5, 0.4498], ["C", 0.0, 0.8333, 0.4498], ["C", 0.0, 0.3333, 0.4498], ["Si", 0.1667, 0.6667, 0.4108], ["Si", 0.3333, 0.0, 0.4108], ["Si", 0.1667, 0.1667, 0.4108], ["Si", 0.3333, 0.5, 0.4108], ["Si", 0.5, 0.8333, 0.4108], ["Si", 0.5, 0.3333, 0.4108], ["Si", 0.6667, 0.6667, 0.4108], ["Si", 0.8333, 0.0, 0.4108], ["Si", 0.6667, 0.1667, 0.4108], ["Si", 0.8333, 0.5, 0.4108], ["Si", 0.0, 0.8333, 0.4108], ["Si", 0.0, 0.3333, 0.4108], ["C", 1.0, 0.5, 0.3979], ["C", 0.1667, 0.8333, 0.3979], ["C", 0.0, 0.0, 0.3979], ["C", 0.1667, 0.3333, 0.3979], ["C", 0.3333, 0.6667, 0.3979], ["C", 0.3333, 0.1667, 0.3979], ["C", 0.5, 0.5, 0.3979], ["C", 0.6667, 0.8333, 0.3979], ["C", 0.5, 1.0, 0.3979], ["C", 0.6667, 0.3333, 0.3979], ["C", 0.8333, 0.6667, 0.3979], ["C", 0.8333, 0.1667, 0.3979], ["Si", 1.0, 0.5, 0.3587], ["Si", 0.1667, 0.8333, 0.3587], ["Si", 0.0, 0.0, 0.3587], ["Si", 0.1667, 0.3333, 0.3587], ["Si", 0.3333, 0.6667, 0.3587], ["Si", 0.3333, 0.1667, 0.3587], ["Si", 0.5, 0.5, 0.3587], ["Si", 0.6667, 0.8333, 0.3587], ["Si", 0.5, 1.0, 0.3587], ["Si", 0.6667, 0.3333, 0.3587], ["Si", 0.8333, 0.6667, 0.3587], ["Si", 0.8333, 0.1667, 0.3587], ["C", 0.1667, 0.6667, 0.3456], ["C", 0.3333, 0.0, 0.3456], ["C", 0.1667, 0.1667, 0.3456], ["C", 0.3333, 0.5, 0.3456], ["C", 0.5, 0.8333, 0.3456], ["C", 0.5, 0.3333, 0.3456], ["C", 0.6667, 0.6667, 0.3456], ["C", 0.8333, 0.0, 0.3456], ["C", 0.6667, 0.1667, 0.3456], ["C", 0.8333, 0.5, 0.3456], ["C", 0.0, 0.8333, 0.3456], ["C", 0.0, 0.3333, 0.3456], ["H", 0.1667, 0.6667, 0.3235], ["H", 0.3333, 0.0, 0.3235], ["H", 0.1667, 0.1667, 0.3235], ["H", 0.3333, 0.5, 0.3235], ["H", 0.5, 0.8333, 0.3235], ["H", 0.5, 0.3333, 0.3235], ["H", 0.6667, 0.6667, 0.3235], ["H", 0.8333, 0.0, 0.3235], ["H", 0.6667, 0.1667, 0.3235], ["H", 0.8333, 0.5, 0.3235], ["H", 0.0, 0.8333, 0.3235], ["H", 0.0, 0.3333, 0.3235], ["Si", 0.003, 0.5002, 0.9998], ["Si", 0.1604, 0.8283, 0.996], ["Si", 0.998, 0.0044, 0.9991], ["Si", 0.1663, 0.3303, 0.9989], ["Si", 0.3382, 0.6718, 0.9946], ["Si", 0.3371, 0.1675, 0.0008], ["Si", 0.5194, 0.4994, 0.002], ["Si", 0.6787, 0.8328, 0.9978], ["Si", 0.5022, 0.0023, 0.0058], ["Si", 0.6653, 0.3546, 0.0019], ["Si", 0.8089, 0.6435, 0.0025], ["Si", 0.8237, 0.1682, 0.9951], ["C", 0.1707, 0.6682, 0.0111], ["C", 0.3298, 0.9953, 0.0122], ["C", 0.168, 0.1653, 0.0129], ["C", 0.3397, 0.5019, 0.0094], ["C", 0.506, 0.8348, 0.0106], ["C", 0.4946, 0.3286, 0.0161], ["C", 0.6647, 0.6706, 0.0163], ["C", 0.8331, 0.0058, 0.0118], ["C", 0.6648, 0.1759, 0.0118], ["C", 0.841, 0.4993, 0.0153], ["C", 0.9908, 0.8274, 0.01], ["C", 0.9987, 0.3311, 0.0115], ["Si", 0.1678, 0.6669, 0.0507], ["Si", 0.332, 0.9984, 0.0522], ["Si", 0.1665, 0.1667, 0.0518], ["Si", 0.3349, 0.5006, 0.0506], ["Si", 0.5009, 0.8327, 0.0515], ["Si", 0.4987, 0.3324, 0.0537], ["Si", 0.6665, 0.6681, 0.0536], ["Si", 0.8335, 0.0016, 0.051], ["Si", 0.6672, 0.1693, 0.0521], ["Si", 0.8352, 0.4999, 0.0532], ["Si", 0.9969, 0.8307, 0.0509], ["Si", 0.9994, 0.3319, 0.0509], ["C", 0.1667, 0.5, 0.065], ["C", 0.3333, 0.8333, 0.065], ["C", 0.1667, 1.0, 0.065], ["C", 0.3333, 0.3333, 0.065], ["C", 0.5, 0.6667, 0.065], ["C", 0.5, 0.1667, 0.065], ["C", 0.6667, 0.5, 0.065], ["C", 0.8333, 0.8333, 0.065], ["C", 0.6667, 1.0, 0.065], ["C", 0.8333, 0.3333, 0.065], ["C", 0.0, 0.6667, 0.065], ["C", 0.0, 0.1667, 0.065], ["Si", 0.1667, 0.5, 0.1042], ["Si", 0.3333, 0.8333, 0.1042], ["Si", 0.1667, 1.0, 0.1042], ["Si", 0.3333, 0.3333, 0.1042], ["Si", 0.5, 0.6667, 0.1042], ["Si", 0.5, 0.1667, 0.1042], ["Si", 0.6667, 0.5, 0.1042], ["Si", 0.8333, 0.8333, 0.1042], ["Si", 0.6667, 1.0, 0.1042], ["Si", 0.8333, 0.3333, 0.1042], ["Si", 0.0, 0.6667, 0.1042], ["Si", 0.0, 0.1667, 0.1042], ["C", 0.1667, 0.6667, 0.1173], ["C", 0.3333, 0.0, 0.1173], ["C", 0.1667, 0.1667, 0.1173], ["C", 0.3333, 0.5, 0.1173], ["C", 0.5, 0.8333, 0.1173], ["C", 0.5, 0.3333, 0.1173], ["C", 0.6667, 0.6667, 0.1173], ["C", 0.8333, 0.0, 0.1173], ["C", 0.6667, 0.1667, 0.1173], ["C", 0.8333, 0.5, 0.1173], ["C", 0.0, 0.8333, 0.1173], ["C", 0.0, 0.3333, 0.1173], ["Si", 0.1667, 0.6667, 0.1563], ["Si", 0.3333, 0.0, 0.1563], ["Si", 0.1667, 0.1667, 0.1563], ["Si", 0.3333, 0.5, 0.1563], ["Si", 0.5, 0.8333, 0.1563], ["Si", 0.5, 0.3333, 0.1563], ["Si", 0.6667, 0.6667, 0.1563], ["Si", 0.8333, 0.0, 0.1563], ["Si", 0.6667, 0.1667, 0.1563], ["Si", 0.8333, 0.5, 0.1563], ["Si", 0.0, 0.8333, 0.1563], ["Si", 0.0, 0.3333, 0.1563], ["C", 1.0, 0.5, 0.1692], ["C", 0.1667, 0.8333, 0.1692], ["C", 0.0, 0.0, 0.1692], ["C", 0.1667, 0.3333, 0.1692], ["C", 0.3333, 0.6667, 0.1692], ["C", 0.3333, 0.1667, 0.1692], ["C", 0.5, 0.5, 0.1692], ["C", 0.6667, 0.8333, 0.1692], ["C", 0.5, 1.0, 0.1692], ["C", 0.6667, 0.3333, 0.1692], ["C", 0.8333, 0.6667, 0.1692], ["C", 0.8333, 0.1667, 0.1692], ["Si", 1.0, 0.5, 0.2084], ["Si", 0.1667, 0.8333, 0.2084], ["Si", 0.0, 0.0, 0.2084], ["Si", 0.1667, 0.3333, 0.2084], ["Si", 0.3333, 0.6667, 0.2084], ["Si", 0.3333, 0.1667, 0.2084], ["Si", 0.5, 0.5, 0.2084], ["Si", 0.6667, 0.8333, 0.2084], ["Si", 0.5, 1.0, 0.2084], ["Si", 0.6667, 0.3333, 0.2084], ["Si", 0.8333, 0.6667, 0.2084], ["Si", 0.8333, 0.1667, 0.2084], ["C", 0.1667, 0.6667, 0.2215], ["C", 0.3333, 0.0, 0.2215], ["C", 0.1667, 0.1667, 0.2215], ["C", 0.3333, 0.5, 0.2215], ["C", 0.5, 0.8333, 0.2215], ["C", 0.5, 0.3333, 0.2215], ["C", 0.6667, 0.6667, 0.2215], ["C", 0.8333, 0.0, 0.2215], ["C", 0.6667, 0.1667, 0.2215], ["C", 0.8333, 0.5, 0.2215], ["C", 0.0, 0.8333, 0.2215], ["C", 0.0, 0.3333, 0.2215], ["H", 0.1667, 0.6667, 0.2436], ["H", 0.3333, 0.0, 0.2436], ["H", 0.1667, 0.1667, 0.2436], ["H", 0.3333, 0.5, 0.2436], ["H", 0.5, 0.8333, 0.2436], ["H", 0.5, 0.3333, 0.2436], ["H", 0.6667, 0.6667, 0.2436], ["H", 0.8333, 0.0, 0.2436], ["H", 0.6667, 0.1667, 0.2436], ["H", 0.8333, 0.5, 0.2436], ["H", 0.0, 0.8333, 0.2436], ["H", 0.0, 0.3333, 0.2436], ["Y", 0.2026, 0.8937, 0.7021], ["N", 0.1627, 0.842, 0.6045], ["O", 0.876, 0.6128, 0.7638], ["Y", 0.8803, 0.2302, 0.6968], ["O", 0.7787, 0.011, 0.7128], ["O", 0.0904, 0.6481, 0.709], ["Y", 0.0846, 0.8325, 0.8098], ["Y", 0.7433, 0.6362, 0.615], ["O", 0.1067, 0.6375, 0.8078], ["Y", 0.7811, 0.3342, 0.6308], ["O", 0.3289, 0.4216, 0.9183], ["O", 0.2756, 0.548, 0.8583], ["O", 0.1614, 0.3197, 0.9652], ["O", 0.3628, 0.1808, 0.9677], ["O", 0.1144, 0.3495, 0.7158], ["O", 0.9855, 0.4148, 0.6628], ["O", 0.5749, 0.547, 0.8585], ["O", 0.2493, 0.3863, 0.7948], ["O", 0.025, 0.8227, 0.6681], ["O", 0.3075, 0.6561, 0.7673], ["Y", 0.8014, 0.9952, 0.9334], ["Y", 0.8778, 0.9064, 0.6878], ["O", 0.6731, 0.3887, 0.5991], ["O", 0.8237, 0.6039, 0.9156], ["O", 0.5013, 0.5083, 0.5994], ["Y", 0.0928, 0.6309, 0.7573], ["Y", 0.4634, 0.6711, 0.6328], ["Y", 0.9474, 0.839, 0.7493], ["O", 0.5509, 0.5253, 0.7731], ["Y", 0.78, 0.7229, 0.884], ["Y", 0.5561, 0.5717, 0.6916], ["Y", 0.354, 0.411, 0.8741], ["N", 0.9654, 0.9415, 0.9104], ["Y", 0.4495, 0.7675, 0.8714], ["Ba", 0.6886, 0.7144, 0.8121], ["N", 0.6505, 0.7986, 0.6039], ["Ba", 0.0439, 0.1632, 0.8154], ["N", 0.9696, 0.804, 0.8516], ["Ba", 0.4383, 0.2911, 0.8106], ["O", 0.9442, 0.9165, 0.7902], ["O", 0.6, 0.5553, 0.648], ["Y", 0.4443, 0.0179, 0.6398], ["O", 0.3083, 0.6543, 0.6016], ["Y", 0.3299, 0.8958, 0.9333], ["N", 0.4529, 0.3579, 0.7152], ["Y", 0.2905, 0.6037, 0.8114], ["Y", 0.2251, 0.5584, 0.6891], ["O", 0.4974, 0.7841, 0.8273], ["N", 0.616, 0.7983, 0.9037], ["O", 0.4372, 0.0039, 0.7169], ["N", 0.7862, 0.1651, 0.9605], ["Y", 0.2186, 0.2347, 0.6951], ["Y", 0.6608, 0.4376, 0.7484], ["Y", 0.8938, 0.5799, 0.685], ["Y", 0.5332, 0.217, 0.6947], ["O", 0.0733, 0.004, 0.7147], ["O", 0.2781, 0.7812, 0.8946], ["Ba", 0.037, 0.5794, 0.8706], ["Y", 0.8147, 0.3811, 0.9365], ["O", 0.9913, 0.4977, 0.9658], ["N", 0.291, 0.4169, 0.6599], ["Y", 0.3588, 0.4959, 0.7506], ["O", 0.9998, 0.4872, 0.601], ["O", 0.5219, 0.0032, 0.6017], ["N", 0.3509, 0.6851, 0.959], ["Y", 0.0745, 0.3096, 0.6334], ["O", 0.3312, 0.1505, 0.6035], ["N", 0.1635, 0.8583, 0.7535], ["O", 0.0054, 0.0179, 0.9651], ["N", 0.431, 0.6537, 0.7123], ["O", 0.9814, 0.1204, 0.664], ["O", 0.3015, 0.016, 0.8056], ["Y", 0.1291, 0.6649, 0.6293], ["N", 0.9664, 0.9843, 0.6059], ["Y", 0.9342, 0.787, 0.946], ["O", 0.787, 0.683, 0.7099], ["Y", 0.1564, 0.477, 0.9369], ["O", 0.762, 0.3611, 0.7086], ["N", 0.7068, 0.8076, 0.9639], ["Y", 0.4245, 0.342, 0.6316], ["O", 0.2046, 0.3331, 0.5997], ["O", 0.2189, 0.1984, 0.8549], ["O", 0.6618, 0.0944, 0.6647], ["Y", 0.5475, 0.8862, 0.6957], ["Y", 0.3942, 0.9959, 0.7661], ["O", 0.5657, 0.2682, 0.6504], ["Y", 0.7767, 0.9932, 0.6289], ["N", 0.9701, 0.3938, 0.909], ["Y", 0.1341, 0.989, 0.8784], ["N", 0.1519, 0.8356, 0.9611], ["O", 0.6636, 0.817, 0.6653], ["O", 0.876, 0.5731, 0.64], ["N", 0.3413, 0.7832, 0.6601], ["N", 0.8462, 0.1939, 0.6059], ["Y", 0.126, 0.9829, 0.6317], ["O", 0.3001, 0.0651, 0.9115], ["Y", 0.5208, 0.6445, 0.939], ["Y", 0.2059, 0.1627, 0.9391], ["O", 0.3002, 0.0936, 0.6695], ["O", 0.548, 0.2291, 0.7691], ["N", 0.6683, 0.4998, 0.9778]]}, "definitions": "The barrier for holes is the channel's valence edge less the insulator's, and that for electrons is the insulator's conduction edge less the channel's. By our own rule, the glass's valence edge passes over one filled level for every 20 anions, which in oxides usually puts it 0.2 to 0.7 eV under the highest, and with nitrogen can put it further. Its conduction edge passes over up to as many empty levels that are spread over fewer than ten atoms.", "run_times": ["r²SCAN and HSE06 on the channel's crystal (8 atoms): 8 s on 16 vCPUs (Intel Xeon).", "melt, quench and vibrations of the glass with PET-MAD, 6 runs (95 atoms): 1,843 to 1,919 s each on 4 vCPUs (AMD EPYC).", "r²SCAN relaxation of the glass in the DFT code, 6 runs (95 atoms): 314 to 1,326 s each on 16 vCPUs (Intel Xeon).", "levels of the glass in the DFT code, once with HSE06 and twice with dielectric-dependent PBE0, 6 runs (95 atoms): 331 to 660 s each on 16 vCPUs (Intel Xeon).", "melt and quench of the insulator on the channel with PET-MAD, 10 runs (269 atoms): 555 to 1,448 s each on 16 vCPUs (AMD EPYC, Intel Xeon).", "r²SCAN relaxation of the stack in the DFT code, 10 runs (365 atoms): 261 to 957 s each on 16 vCPUs (Intel Xeon)."]}